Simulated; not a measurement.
{"formula": "BaCuSi2P3", "space_group": "P2_1/m", "property": "phonon spectrum", "method": {"name": "harmonic phonons by finite displacements in r²SCAN", "program": "The DFT code for the forces and phonopy 4.13 for the interpolation, with our own scripts for the force constants and sums", "known_error": "In our tests of r²SCAN on insulators without moments, the highest optical frequency at Γ, without any longitudinal shift, was typically 1.3% from the measured one (91 crystals) and the entropy at 298 K 1.2% (62), with nine in ten within about 6 and 4%, but one soft polar mode was 30% too low."}, "notes": ["The force constants are from frozen waves at 8 distinct wavevectors, on a superlattice that is at least 9 Å across.", "The LO–TO splitting is from Born charges and ε∞ found by perturbation theory with r²SCAN.", "On a superlattice under 10 Å across the displacements may be off by 5% or more, since it has few of the long waves on which they rest.", "The sums over the modes are given whether or not the crystal survives to each temperature, and leave out anharmonicity and thermal expansion.", "An instability between the calculated wavevectors could be missed, as could a weak one to a uniform strain.", "The Debye temperature is that of a Debye spectrum with the same mean frequency, and can lie far from the usual one, which rests on the sound waves.", "The dispersion's lines are in the reciprocal axes of the conventional cell, and run from Γ up to the wave that doubles the primitive cell. A point with * is interpolated, which is least sure for the lowest branches, and can make a real mode imaginary. At ζ = 0 the longitudinal modes have their shift for that direction. On a superlattice under 10 Å across, a low mode with * can be off by half or more, as one was in our test of HfVGe.", "Wavevectors q are in the reciprocal axes of the conventional cell."], "values": {"has_imaginary_modes": false, "highest_frequency_cm-1": 518, "optical_frequencies_at_gamma_cm-1": [52, 64, 67, 71, 79, 83, 86, 87, 99, 108, 114, 128, 138, 149, 178, 198, 199, 224, 232, 263, 264, 268, 270, 272, 279, 313, 337, 339, 346, 390, 396, 440, 443, 470, 474, 480, 481, 499, 516], "frequencies_at_zone_boundary_cm-1": {"q = (0, 1/2, 0)": [34, 34, 46, 46, 63, 63, 80, 80, 83, 83, 100, 100, 106, 106, 135, 135, 165, 165, 193, 193, 222, 222, 264, 264, 267, 267, 281, 281, 325, 325, 347, 347, 393, 393, 441, 441, 474, 474, 491, 491, 510, 510], "q = (1/2, 0, 0)": [46, 46, 51, 54, 64, 76, 88, 89, 98, 100, 102, 102, 129, 135, 137, 142, 158, 170, 188, 198, 213, 226, 252, 263, 263, 267, 268, 276, 300, 302, 347, 379, 403, 409, 435, 460, 470, 477, 482, 482, 495, 505], "q = (0, 0, 1/2)": [48, 53, 54, 56, 58, 58, 68, 74, 85, 88, 92, 95, 104, 113, 136, 138, 150, 178, 194, 201, 224, 231, 262, 265, 267, 273, 273, 279, 313, 336, 341, 344, 389, 396, 443, 443, 473, 477, 477, 489, 496, 518], "q = (1/2, 1/2, 0)": [48, 48, 54, 54, 71, 71, 86, 86, 101, 101, 107, 107, 133, 133, 146, 146, 154, 154, 198, 198, 220, 220, 251, 251, 264, 264, 275, 275, 300, 300, 367, 367, 406, 406, 444, 444, 477, 477, 482, 482, 497, 497], "q = (0, 1/2, 1/2)": [51, 51, 58, 58, 65, 65, 79, 79, 85, 85, 91, 91, 107, 107, 137, 137, 167, 167, 190, 190, 220, 220, 264, 264, 269, 269, 278, 278, 325, 325, 346, 346, 392, 392, 443, 443, 479, 479, 483, 483, 508, 508], "q = (1/2, 1/2, 1/2)": [51, 51, 57, 57, 74, 74, 89, 89, 92, 92, 108, 108, 127, 127, 147, 147, 156, 156, 194, 194, 221, 221, 252, 252, 263, 263, 273, 273, 303, 303, 368, 368, 405, 405, 444, 444, 476, 476, 482, 482, 499, 499], "q = (1/2, 0, 1/2)": [52, 53, 54, 54, 72, 73, 86, 88, 95, 97, 100, 102, 127, 127, 141, 144, 158, 168, 187, 194, 217, 227, 250, 263, 264, 266, 266, 275, 303, 305, 348, 381, 403, 407, 433, 459, 471, 480, 482, 483, 494, 505]}, "dispersion_cm-1": {"(ζ, 0, 0)": {"ζ = 0": [0, 0, 0, 52, 64, 67, 71, 79, 86, 87, 94, 99, 109, 114, 128, 138, 149, 178, 198, 200, 224, 232, 263, 264, 268, 270, 272, 290, 316, 337, 339, 346, 390, 396, 440, 460, 470, 474, 480, 484, 499, 516], "ζ = 1/4*": [41, 49, 50, 59, 66, 71, 72, 75, 91, 99, 100, 109, 116, 122, 140, 143, 146, 173, 180, 203, 218, 229, 258, 262, 265, 273, 274, 278, 305, 314, 346, 370, 396, 402, 437, 466, 467, 471, 480, 482, 498, 511], "ζ = 1/2": [46, 46, 51, 54, 64, 76, 88, 89, 98, 100, 102, 102, 129, 135, 137, 142, 158, 170, 188, 198, 213, 226, 252, 263, 263, 267, 268, 276, 300, 302, 347, 379, 403, 409, 435, 460, 470, 477, 482, 482, 495, 505]}, "(0, ζ, 0)": {"ζ = 0": [0, 0, 0, 52, 64, 67, 79, 80, 83, 86, 87, 99, 108, 114, 129, 138, 151, 178, 198, 199, 224, 232, 263, 264, 268, 270, 279, 281, 313, 337, 340, 346, 390, 396, 440, 443, 470, 480, 481, 499, 503, 516], "ζ = 1/4*": [18, 26, 42, 49, 60, 66, 79, 82, 83, 86, 86, 100, 105, 113, 131, 137, 153, 183, 185, 201, 223, 226, 263, 265, 267, 270, 280, 281, 317, 332, 344, 347, 391, 395, 440, 442, 471, 478, 484, 499, 503, 514], "ζ = 1/2": [34, 34, 46, 46, 63, 63, 80, 80, 83, 83, 100, 100, 106, 106, 135, 135, 165, 165, 193, 193, 222, 222, 264, 264, 267, 267, 281, 281, 325, 325, 347, 347, 393, 393, 441, 441, 474, 474, 491, 491, 510, 510]}, "(0, 0, ζ)": {"ζ = 0": [0, 0, 0, 52, 64, 67, 71, 79, 86, 86, 87, 99, 114, 128, 131, 141, 149, 178, 198, 200, 224, 232, 263, 265, 268, 270, 272, 280, 313, 337, 339, 346, 390, 396, 440, 444, 470, 474, 480, 490, 499, 516], "ζ = 1/4*": [28, 33, 45, 56, 60, 63, 66, 77, 82, 88, 90, 95, 113, 123, 132, 139, 149, 178, 196, 201, 224, 232, 262, 265, 267, 272, 273, 280, 313, 337, 340, 345, 389, 396, 441, 444, 473, 474, 479, 489, 498, 517], "ζ = 1/2": [48, 53, 54, 56, 58, 58, 68, 74, 85, 88, 92, 95, 104, 113, 136, 138, 150, 178, 194, 201, 224, 231, 262, 265, 267, 273, 273, 279, 313, 336, 341, 344, 389, 396, 443, 443, 473, 477, 477, 489, 496, 518]}}, "density_of_states": {"bin_width_cm-1": 40, "percent_of_modes": [1, 15, 15, 10, 6, 6, 14, 4, 4, 5, 4, 9, 9]}, "mean_frequency_cm-1": 241, "mean_frequency_by_element_cm-1": {"Ba": 72, "Cu": 120, "Si": 338, "P": 272}, "debye_temperature_of_the_mean_frequency_K": 462, "widest_gap_cm-1": 24, "branch_groups": [{"branches": 20, "range_cm-1": [0, 203], "kinetic_energy_percent": {"Ba": 30, "P": 27, "Cu": 25, "Si": 19}}, {"branches": 2, "range_cm-1": [213, 232], "kinetic_energy_percent": {"P": 65, "Si": 32}}, {"branches": 6, "range_cm-1": [250, 290], "kinetic_energy_percent": {"P": 79, "Cu": 15}}, {"branches": 4, "range_cm-1": [300, 381], "kinetic_energy_percent": {"P": 83, "Si": 16}}, {"branches": 2, "range_cm-1": [389, 409], "kinetic_energy_percent": {"Si": 60, "P": 40}}, {"branches": 8, "range_cm-1": [433, 518], "kinetic_energy_percent": {"Si": 68, "P": 32}}], "zero_point_energy_meV_per_atom": 44.8, "vibrational_free_energy_meV_per_atom": {"50 K": 44, "100 K": 40, "200 K": 24, "298 K": -2, "600 K": -120, "1000 K": -336}, "vibrational_entropy_J_per_K_mol_atoms": {"50 K": 3.8, "100 K": 10.1, "200 K": 21.0, "298 K": 29.1, "600 K": 45.2, "1000 K": 57.7}, "isochoric_heat_capacity_J_per_K_mol_atoms": {"50 K": 6.4, "100 K": 12.2, "200 K": 18.9, "298 K": 21.7, "600 K": 24.0, "1000 K": 24.6}, "isochoric_specific_heat_at_298_K_J_per_g_K": 0.434, "mean_on_site_force_constant_N_per_m": {"Ba": 49, "Cu": 73, "Si": 227, "P": 161}, "rms_displacement_along_one_axis_at_298_K_Å": {"Ba": 0.12, "Cu": 0.134, "Si": 0.092, "P": 0.098}, "rms_displacement_along_one_axis_at_0_K_Å": {"Ba": 0.044, "Cu": 0.054, "Si": 0.05, "P": 0.052}, "rms_displacement_by_axis_at_298_K_Å": {"Ba": {"a": 0.11, "b": 0.135, "c": 0.114}, "Cu": {"a": 0.158, "b": 0.101, "c": 0.154}, "Si": {"a": 0.089, "b": 0.087, "c": 0.101}, "P": {"a": 0.103, "b": 0.091, "c": 0.102}}}, "structure": {"cell": {"a": 4.56, "b": 10.198, "c": 6.97, "beta": 109.24}, "sites": [["Ba", "2e", 0.2207, 0.25, 0.0088], ["Cu", "2e", 0.4138, 0.25, 0.5973], ["Si", "4f", 0.231, 0.559, 0.5274], ["P", "2e", 0.9147, 0.25, 0.3685], ["P", "4f", 0.3785, 0.5539, 0.2467]], "relaxed_in": "r²SCAN", "starting_structure": "a calculated one from the Open Quantum Materials Database"}, "ground_state": {"method": "r²SCAN", "program": "dft", "energy_above_hull_meV_per_atom": 9, "magnetic_order": "none"}, "notes_on_the_results": {"notes": ["The optical frequencies at Γ are without the shift of the longitudinal modes, which takes none above the highest.", "The zone's boundary is listed only where a wave doubles the cell. The softest mode there has 43% of its kinetic energy on Ba, 27% on Cu, 19% on P and 10% on Si, and moves the atoms mostly along c. Cu moves furthest.", "The remaining notes are on the crystal's structure and ground state.", "At its size, the gap in r²SCAN is typically 20 to 40% too narrow, by our tests, and can be under half the real one."]}, "run_times": {"this_property": ["r²SCAN single point, 105 runs: from 13 s (14 atoms, 192 k-points) to 70 s (28 atoms, 96 k-points) on 16 vCPUs (AMD EPYC), summing to 69 min.", "r²SCAN DFPT permittivity and Born charges with their ground state (14 atoms, 90 k-points, further k-points of its own for the field's response): 91 s on 16 vCPUs (AMD EPYC).", "phonopy, phonon spectrum and thermal properties from given force constants (14 atoms): 4 s on 4 vCPUs (AMD EPYC).", "phonopy, phonon density of states from given force constants (14 atoms): 2 s on 4 vCPUs (AMD EPYC).", "phonopy, phonon dispersion from given force constants (14 atoms): 2 s on 4 vCPUs (AMD EPYC).", "Together these used 19 vCPU-hours."]}}